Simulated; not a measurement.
{"formula": "Y3MnS6", "space_group": "Cmc2_1", "property": "altermagnetism and spin splitting", "method": {"name": "r²SCAN", "program": "dft", "known_error": "Its classing of a given order agreed with a second analysis for all 137 antiferromagnets in our tests, so it is as sure as the calculated order and structure."}, "notes": ["These values belong to the calculated collinear order, which may well not be the real one, and another order would have others.", "In the calculated order, spins are opposed in half of the Mn–Mn pairs at 6.31 Å and in all at 6.55 Å. The real crystal's pattern can be another.", "The remaining notes are on the crystal's structure and ground state.", "r²SCAN can choose the wrong magnetic order, or give one to a crystal that really has none."], "caution": "The crystal's structure or ground state is in some doubt; see the notes after the results.", "values": {"is_altermagnet": false, "largest_spin_moment_within_a_sphere_μB": 3.57, "best_other_order_less_best_altermagnet_meV_per_magnetic_atom": -2.1}, "structure": {"cell": {"a": 10.475, "b": 13.359, "c": 6.549}, "sites": [["Y", "4a", 0, 0.0983, 0], ["Y", "8b", 0.1809, 0.4024, 0.0779], ["Mn", "4a", 0, 0.2979, 0.6122], ["S", "4a", 0, 0.2786, 0.2604], ["S", "4a", 0, 0.4611, 0.7644], ["S", "8b", 0.1636, 0.0278, 0.2889], ["S", "8b", 0.1623, 0.233, 0.7971]], "relaxed_in": "r²SCAN", "starting_structure": "a calculated one from the Alexandria database"}, "ground_state": {"method": "r²SCAN", "program": "dft", "energy_above_hull_meV_per_atom": 83, "magnetic_order": "antiferromagnetic"}, "notes_on_the_results": {"notes": ["It isn't an altermagnet, since a translation takes one spin's atoms to the other's, which makes the two spins' bands the same at every k-point. Of the orders that were searched, the best altermagnet lies 2.1 meV per Mn higher. That compares the best order of each sort on the structure and k-points of the search's rougher runs, and so leaves out what each gains by relaxing.", "The remaining notes are on the crystal's structure and ground state.", "Calculated moments can open a gap as narrow as this crystal's in one that is really a metal, as r²SCAN's do in TaSe₂, though a real gap may also be wider."]}}